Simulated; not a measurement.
{"formula": "HfZrAu4", "space_group": "P4/mmm", "property": "orbital make-up of the electronic states", "method": {"name": "r²SCAN, with Löwdin's projections of the states", "program": "our DFT code", "known_error": "In our tests on 61 crystals, our DFT code and VASP agreed within 0.05 eV on a centre and 1 point on a share nine times in ten, but another choice of orbitals often changes a share by 10 to 60% of itself, and typically moves a centre by 0.1 eV, or by 0.3 for an early metal's d and 0.7 for a metal's p."}, "notes": ["Our DFT code projects the states on free atoms' orbitals, made orthogonal by Löwdin's method, and our own script averages over energy, so counts and shares are approximate.", "A shell's centre is the mean energy of the middle 80% of its filled states, over all its element's atoms, and its marks are the means around their 10% and 90% points. Its count includes its share of the bonds, so a formally empty shell has one too.", "Energies are from the Fermi level, and states are counted down to −12 eV, or −17 for Hf 5d and Zr 4d. A shell may have gaps between its marks, so its centre is a mean and needn't be a level. Weight in a distant band can pull a mark far out, and the centre too.", "Densities of states are of both spins, and are converged to about 5%, except beside narrow peaks and in dips. Those at the Fermi level are averaged over about 0.1 eV, so beside a steep edge they take in its tail.", "The rest of the states lies in shells that aren't named, such as most elements' outer s, or in no orbital, as between the atoms. Most metals' empty p shells aren't projected on, so their neighbours' counts and shares take in part of that weight.", "These states are calculated without spin–orbit coupling, which would split Au 5d and Hf 5d."], "caution": "The crystal's structure or ground state is in some doubt; see the notes after the results.", "values": {"filled_shells": {"Hf 5d": {"electrons_per_atom": 3.2, "centre_eV": -3.54, "lower_mark_eV": -7.2, "upper_mark_eV": -0.6}, "Zr 4d": {"electrons_per_atom": 3.1, "centre_eV": -3.06, "lower_mark_eV": -6.9, "upper_mark_eV": -0.4}, "Au 5d": {"electrons_per_atom": 9.5, "centre_eV": -5.66, "lower_mark_eV": -7.1, "upper_mark_eV": -4.1}}, "states_at_the_fermi_level_per_eV_per_atom": 0.39, "mean_states_per_eV_per_atom_in_ranges_from_the_fermi_level": {"−1.5 to 0 eV": 0.32, "−0.3 to 0 eV": 0.29, "0 to 0.3 eV": 0.45, "0 to 1.5 eV": 0.83}, "shares_at_the_fermi_level_percent": {"Hf 5d": 38, "Zr 4d": 35, "Au 5d": 13, "the rest": 14}, "states_at_the_fermi_level_per_eV_per_atom_of_its_element": {"Hf 5d": 0.89, "Zr 4d": 0.8, "Au 5d": 0.073}}, "structure": {"cell": {"a": 3.563, "c": 8.772}, "sites": [["Hf", "1a", 0, 0, 0], ["Zr", "1d", 0.5, 0.5, 0.5], ["Au", "2g", 0, 0, 0.3297], ["Au", "2h", 0.5, 0.5, 0.1653]], "relaxed_in": "r²SCAN", "starting_structure": "a calculated one from the Alexandria database"}, "ground_state": {"method": "r²SCAN", "program": "our DFT code", "energy_above_hull_meV_per_atom": 0, "magnetic_order": "ferromagnetic", "kind_of_order_is_decided_in_this_method": false}, "notes_on_the_results": {"notes": ["Within 1.5 eV of the Fermi level the density of states, per eV and atom and averaged over about 0.1 eV, is highest (1.31) at +1.30 eV. Within 1.5 eV of the Fermi level it is lowest (0.23) at −0.25 eV.", "The remaining notes are on the crystal's structure and ground state.", "The magnetic order is undecided, since the lowest states are too close to rank with confidence. DFT often gives a metal weak moments that the real one lacks, so this one's may not be real."]}, "run_times": {"this_property": ["Our DFT code, r²SCAN single point with density of states (6 atoms, 400 k-points, 2,592-point k-mesh for the density of states, spin-polarised): 34 s on 16 vCPUs (AMD EPYC)."]}}